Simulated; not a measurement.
{"formula": "V4O3F9", "space_group": "P1", "property": "orbital make-up of the electronic states", "method": {"name": "r²SCAN+U (U = 1 eV on V), with Löwdin's projections of the states", "program": "our DFT code", "known_error": "In our tests on eleven compounds of Cr to Ni, VASP's U, which acts on other orbitals than our DFT code's, gave the d states 1 to 9 points more of the valence edge, in one made the lowest empty state another band's, and moved the d states' centre up by up to 0.4 eV and the anion's p down by up to 0.6 in the five where those were compared, while another choice of orbitals often changes a share by 10 to 60% of itself."}, "notes": ["Our DFT code projects the states on free atoms' orbitals, made orthogonal by Löwdin's method, and our own script averages over energy, so counts and shares are approximate.", "A shell's centre is the mean energy of the middle 80% of its filled states, over all its element's atoms, and its marks are the means around their 10% and 90% points. Its count includes its share of the bonds, so a formally empty shell has one too.", "What a shell has below the lowest energy that is counted, as in the 2s bands of N, O and F, is left out, so its count can be short.", "Energies are from the valence-band top, and states are counted down to −12 eV. A shell may have gaps between its marks, so its centre is a mean and needn't be a level. Weight in a distant band can pull a mark far out, and the centre too.", "The U lowers the filled states of the shell that it acts on and raises the empty ones, so these figures depend on its size.", "The shares of the highest filled and the lowest empty state are means over any states that are degenerate with them. Those within 0.3 eV can differ, since a flatter band nearby can outweigh that state.", "The rest of the states lies in shells that aren't named, such as most elements' outer s, or in no orbital, as between the atoms. Most metals' empty p shells aren't projected on, so their neighbours' counts and shares take in part of that weight.", "The remaining notes are on the crystal's structure and ground state.", "In our tests on five chlorides and bromides, the gap in r²SCAN with a U was up to 1.5 eV too narrow. We have tested no fluoride, whose gap may be several eV too narrow.", "r²SCAN+U can choose the wrong magnetic order, or give one to a crystal that really has none."], "caution": "The crystal's structure or ground state is in some doubt; see the notes after the results.", "values": {"filled_shells": {"V 3d": {"electrons_per_atom": 2.9, "centre_eV": -3.49, "lower_mark_eV": -6.6, "upper_mark_eV": -0.3}, "O 2p": {"electrons_per_atom": 4.6, "centre_eV": -3.93, "lower_mark_eV": -5.9, "upper_mark_eV": -2.6}, "F 2p": {"electrons_per_atom": 5.6, "centre_eV": -4.91, "lower_mark_eV": -6.6, "upper_mark_eV": -3.3}}, "shares_within_0.3_eV_of_the_valence_band_top_percent": {"V 3d": 80, "F 2p": 14, "O 2p": 4, "the rest": 1}, "shares_within_0.3_eV_of_the_conduction_band_bottom_percent": {"V 3d": 87, "F 2p": 10, "O 2p": 2, "the rest": 1}, "shares_of_the_highest_filled_state_percent": {"V 3d": 78, "F 2p": 15, "O 2p": 5, "the rest": 1}, "shares_of_the_lowest_empty_state_percent": {"V 3d": 88, "F 2p": 9, "O 2p": 2, "the rest": 1}}, "structure": {"cell": {"a": 5.095, "b": 5.293, "c": 17.176, "alpha": 89.39, "beta": 81.5, "gamma": 61.18}, "sites": [["V", "1a", 0, 0, 0], ["V", "1a", 0.0205, 0.4969, 0.4973], ["V", "1a", 0.2963, 0.3619, 0.1223], ["V", "1a", 0.3224, 0.8676, 0.6212], ["V", "1a", 0.517, 0.7261, 0.2407], ["V", "1a", 0.5417, 0.2295, 0.747], ["V", "1a", 0.7681, 0.5902, 0.8714], ["V", "1a", 0.8086, 0.096, 0.3626], ["O", "1a", 0.1006, 0.9553, 0.2904], ["O", "1a", 0.4401, 0.5851, 0.1667], ["O", "1a", 0.4358, 0.062, 0.6651], ["O", "1a", 0.6404, 0.1911, 0.039], ["O", "1a", 0.6443, 0.3997, 0.8308], ["O", "1a", 0.6613, 0.6821, 0.5392], ["F", "1a", 0.0146, 0.8035, 0.434], ["F", "1a", 0.0214, 0.2951, 0.936], ["F", "1a", 0.0644, 0.6613, 0.0588], ["F", "1a", 0.0894, 0.1502, 0.5526], ["F", "1a", 0.1209, 0.4645, 0.7884], ["F", "1a", 0.1346, 0.1308, 0.0846], ["F", "1a", 0.1654, 0.6238, 0.5779], ["F", "1a", 0.4544, 0.7705, 0.9612], ["F", "1a", 0.46, 0.2669, 0.4514], ["F", "1a", 0.52, 0.0467, 0.1856], ["F", "1a", 0.5226, 0.532, 0.683], ["F", "1a", 0.546, 0.4298, 0.3106], ["F", "1a", 0.5572, 0.9332, 0.8145], ["F", "1a", 0.6089, 0.8944, 0.3303], ["F", "1a", 0.9482, 0.3364, 0.4079], ["F", "1a", 0.9538, 0.5152, 0.2111], ["F", "1a", 0.9582, 0.8174, 0.9113], ["F", "1a", 0.9579, 0.9953, 0.7032]], "relaxed_in": "r²SCAN+U (U = 1 eV on V)", "starting_structure": "a calculated one from the Materials Project"}, "ground_state": {"method": "r²SCAN+U", "program": "our DFT code", "energy_above_hull_meV_per_atom": 2, "magnetic_order": "ferrimagnetic", "kind_of_order_is_decided_in_this_method": false}, "notes_on_the_results": {"notes": ["The remaining notes are on the crystal's structure and ground state.", "The magnetic order is undecided, since the lowest states are too close to rank with confidence.", "The electrons with a U may settle in several states, and this is the lowest that a search found in this cell."]}, "run_times": {"this_property": ["Our DFT code, r²SCAN+U single point with density of states (32 atoms, 147 k-points, 624-point k-mesh for the density of states, spin-polarised): 16 min on 16 vCPUs (Intel Xeon)."]}}